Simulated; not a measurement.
{"formula": "BaMg3(CO3)4", "space_group": "R32", "property": "point defect", "of": {"defect": "O vacancy", "site": ["O", "18f", 0.0121, 0.2164, 0.2007]}, "method": {"name": "DD-RSH-CAM supercell at one k-point, with the atoms held where r²SCAN left them after a search in PBEsol, and corrected for its size", "program": "VASP 6.6.1, with our DFT code for the band gap and the permittivities, and pydefect 0.10.1 for the correction", "known_error": "Seven anion vacancies' levels were 0.2 eV from measured ones on average."}, "notes": ["A charge more negative than −2 would be unusual for this defect, and isn't counted.", "Only the nearest neighbours are listed, so longer bonds may be left out.", "The remaining notes are on the crystal's structure and ground state.", "The gap in r²SCAN is typically 20 to 30% too narrow, by our tests."], "caution": "Some of these results are doubtful; see the notes after them.", "values": {"host_band_gap_eV": 9.82, "stable_charges": [2, 0, -1], "further_charges_may_be_stable": true, "transition_levels": [{"charges": "+2/0", "above_valence_band_eV": 4.76, "below_conduction_band_eV": 5.06}, {"charges": "0/-1", "above_valence_band_eV": 7.63, "below_conduction_band_eV": 2.19}]}, "structure": {"cell": {"a": 9.638, "c": 8.128}, "sites": [["Ba", "3a", 0, 0, 0], ["Mg", "9d", 0.5488, 0, 0], ["C", "3b", 0, 0, 0.5], ["C", "9e", 0.4496, 0, 0.5], ["O", "9e", 0.5854, 0, 0.5], ["O", "9e", 0.8659, 0, 0.5], ["O", "18f", 0.0121, 0.2164, 0.2007]], "relaxed_in": "r²SCAN", "starting_structure": "a calculated one from the Alexandria database"}, "ground_state": {"method": "r²SCAN", "program": "our DFT code", "energy_above_hull_meV_per_atom": 36, "magnetic_order": "none"}, "notes_on_the_results": {"notes": ["Charges from +2 to −4 were calculated, in a supercell of 80 atoms whose images lie 9.6 Å apart. There, at one mean-value k-point, away from Γ, VASP relaxed 16 defect structures with PBEsol, and then, with r²SCAN, the best at each charge that the defect held. A relaxation stops, often at its first step in the second functional, once it is predicted to gain under 4 meV more in the first or 8 meV in the second, and that gain is counted. One that runs out of steps may have up to 50 meV left. The size correction (after Kumagai and Oba) uses a static permittivity of 8 to 20 by axis. Of three sites it is on the one that is lowest at a charge of +2, by 0.27 and 1.56 eV in PBEsol. Its other charges were started only there, and on another site its levels may differ.", "VASP then ran DD-RSH-CAM on seven of the defect's structures and on the perfect cell, with the atoms held. Those are the states that were stable in r²SCAN or might become so, and the hybrid hasn't tested any other charge. The valence-band top is the perfect cell's highest level, moved by r²SCAN's step from its k-point to the true top, and the gap of 9.8 eV is DD-RSH-CAM's by our DFT code. DD-RSH-CAM's share of exact exchange falls from 100% at short range to 37% at long range, which is the inverse of the crystal's electronic permittivity, and is half way between at 0.3 Å.", "The study in r²SCAN has these doubts. At a charge of −3, but for the move of the conduction-band bottom to HSE06's, electrons are bound hardly more deeply than in the perfect crystal, if at all, and may lie on the host. So that charge isn't counted. Whether a charge more negative than −1 is stable isn't known, since that turns on an energy that this method can't give. The hybrid ran only on its structures, so a level beside a charge of −3 isn't settled here either.", "As the Fermi level rises through the gap, the defect's charge seems to go from +2 to 0, then −1, then −4. (+2/0) lies 4.76 eV above the valence-band top and 5.06 eV below the conduction-band bottom. It takes more than one electron at once (negative U), and there the charge +1 lies 0.44 eV higher. (0/−1) lies 7.63 eV above the valence-band top and 2.19 eV below the conduction-band bottom. (−1/−4) isn't settled, and came out 8.29 eV above the valence-band top and 1.52 eV below the conduction-band bottom. It takes more than one electron at once (negative U), and there the charge −2 lies 0.35 eV higher and −3 lies 0.06 eV higher.", "Counting from the valence-band top, the study from r²SCAN's energies, in HSE06's gap of 6.8 eV, has (+2/0) at 2.56 eV; (0/−1) at 5.43 eV; (−1/−3) at 6.00 eV; (−3/−4) at 6.09 eV. That puts (+2/0) 4.25 eV, (0/−1) 1.38 eV, (−1/−3) 0.81 eV and (−3/−4) 0.73 eV below HSE06's conduction-band bottom. Not all of that study's levels are settled.", "At a charge of +2, one C atom nearby moves 1.4 Å away from the site, and then has 3 O at 1.24 to 1.39 Å. At a charge of 0, its nearest C (at first 1.27 Å away) moves about 0.25 Å inwards. At a charge of −1, with one unpaired electron and 63% of the atoms' spin on one C, its nearest C (at first 1.27 Å away) moves about 0.4 Å inwards. At a charge of −4, its nearest C (at first 1.27 Å away) moves about 0.35 Å inwards.", "At a charge of −4, DD-RSH-CAM leaves a force of 1.8 eV/Å, net of any in the perfect cell, on an atom, so that state might gain up to some tenths of an eV by relaxing.", "At a charge of −4 the defect has more electrons than its kind usually holds. The extra electrons may be trapped on the host's atoms beside it, and no run shows whether they would be lower if trapped far away.", "In the study in r²SCAN, the last electron at a charge of −1 is bound hardly more deeply, if at all, than one that traps itself in the perfect crystal, which gains 1.82 eV with its self-interaction avoided. So it may belong or pass to the host, and that charge may not be stable. In our tests on nine oxides of Zn, Cd or main-group metals, DD-RSH-CAM's gap was always wider than the measured one, by 0.7 eV on average. So this gap may be too wide, and levels may lie nearer one edge or both than is given."]}, "run_times": {"this_property": ["Our DFT code, r²SCAN DFPT permittivity and Born charges with their ground state (20 atoms, 54 k-points, further k-points of its own for the field's response): 9 s on 16 vCPUs (AMD EPYC).", "Our DFT code, RPA@r²SCAN dielectric matrix at one q-point with its ground state (20 atoms, 4 k-points, 909 empty bands, 150 eV screening cutoff): 21 s on 16 vCPUs (Intel Xeon).", "Our DFT code, DD-RSH-CAM single point (20 atoms, 3×3×3 k-mesh): 39 s on 16 vCPUs (Intel Xeon).", "Our DFT code, DD-RSH-CAM's screened stand-in single point with band energies (20 atoms, 3×3×3 k-mesh, bands at 4 k-points): 30 s on 16 vCPUs (AMD EPYC).", "Our DFT code, r²SCAN single point (20 atoms, 54 k-points): 11 s on 4 vCPUs (AMD EPYC).", "Our DFT code, HSE06 single point with band energies (20 atoms, 3×3×3 k-mesh, bands at 4 k-points): 45 s on 16 vCPUs (AMD EPYC).", "Our DFT code, r²SCAN single point with band energies (20 atoms, 100 k-points, bands at 4 k-points): 13 s on 4 vCPUs (AMD EPYC).", "Our DFT code, r²SCAN DFPT Γ-point phonons, permittivity and Born charges with their ground state (20 atoms, 54 k-points, further k-points of its own for the field's response): 33 s on 16 vCPUs (AMD EPYC).", "pydefect, finite-size charge corrections, 26 runs: 2 to 3 s each on 4 vCPUs, summing to 57 s.", "Its runs, timed or not, include those on the perfect crystal, and the semilocal search for the defect's structures."]}}